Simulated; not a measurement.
{"what": "the N 1s and Ga 2p XPS lines at a defect", "defect": "a vacancy of Ga", "place": "4.2 Å into the GaN from interface 2, the N face, (000-1), of GaN under Al₂O₃", "stack": "Al₂O₃ on GaN(0001)", "series": ["XPS lines: the Ga vacancy in a stack of Al₂O₃ on GaN(0001), by its depth at interface 2, the N face, (000-1), of GaN under Al₂O₃"], "model": "The clean cell has 285 atoms and is 11.5 × 11.5 Å in the plane. It repeats 13 Å of GaN and 11 Å of amorphous Al₂O₃, with no vacuum. The cell is a periodic stack of 13 Å of GaN(0001), at its own r²SCAN lattice in the plane, and 11 Å of amorphous Al₂O₃, of about 3.2 g/cm³. The channel's two faces have 14 Ga–O, 12 N–Al, 3 N–H and 1 Ga–H bonds. The film has just enough oxygen to close every shell. The learned potentials NEP89 and PET-MAD melted the film and cooled it over about 110 ps, with restraints that kept the faces' chosen bonds, the layers and a small dipole, and hindered its crystallising. It was chosen from several such quenches for a clean gap and a weak field in the channel, in r²SCAN. r²SCAN made and undid 24 defects in it, to let it settle, and relaxed its atoms and its period. A real interface has many local structures, and this is only one model. The disorder of so small a cell leaves a built-in field of about 0.9 V/nm in the film, in HSE06, which shifts its levels with depth. The Al₂O₃ has partly ordered, following the crystal, with its O in five planes, so it is no true glass, though its band edges are taken as the glass's.", "method": "XPS binding energies by ΔSCF in VASP 6.6.1, with plane waves to 420 eV and PAW potentials, in the screened hybrid HSE06, the meta-GGA r²SCAN and the GGA PBEsol, each self-consistent. A binding energy is the total energy with one core electron taken from one atom, less the ground state's, with the atoms held. The valence electrons relax about the hole. The hole is spherical and has no spin, and the other core electrons are frozen, so there are no multiplets, spin–orbit splittings, satellites or widths. The structures were relaxed beforehand in our DFT code's HSE06. The runs have the one k-point (¼, ¼, ¼). The electron leaves the cell, and the hole's periodic images are removed by this study's own solution of Komsa and Pasquarello's model, with the layers' calculated optical permittivities. That leaves a lone hole at its nearest interface, with the thick layer on each side going on for ever, and with any layer of under 8.5 Å between them as it is. No layer has free carriers. The defect has the lowest form that a search found near its site, from starts that were built by rule or proposed by learned potentials. It's named as it was built, and its bonds show what it became. Only a few of the added and near atoms have a hole. Most near ones were picked for a bond to an added atom or for the largest change of their potential in our DFT code, so they aren't typical. Each charge has the spin that a search for lower electronic states found in our DFT code, and keeps it with the hole. Of the charges that stayed at the defect, those given are up to three that HSE06 has lowest as the Fermi level crosses the gap of GaN, with the one at its top, and the neutral one of a bare O vacancy. None under −4 was tried, and those over +4 only for some impurities and added protons. The defect's own images are removed by that model too, with static permittivities, and its cell is lined up with the clean stack at the far atoms. The PAW files are Al_GW, Ga_d, H, N and O. VASP's warning from BRMIX comes once, as a charged cell's run starts from neutral atoms' densities, and is harmless there. Where mixing didn't settle, a run went on by direct minimisation, and any error from FEXCP is that first try's.", "known_errors": "Against measurements, this study's HSE06 values (r²SCAN's at metals) were off on average by 0.32 eV (28.4%) in 55 shifts of atoms at interfaces or defects (with the right sign in 50 of the 51 of 0.3 eV or more), 0.33 eV (12.1%) in 16 shifts between layers (with the right sign in 16 of the 16 of 0.3 eV or more) and 0.42 eV (42% of a typical shift of 1 eV) in 38 lines counted from another element's or from a metal's Fermi level. Our marks are 25% with nine right signs in ten for each of the first two groups, and 0.5 eV for the third. By those, the first misses. Without GeO₂'s values, whose miss led us to change Ge's PAW file, the first group was 0.29 eV (26.6%) off, and the first misses. 49 more measured values have no calculated one. A measured peak's assignment to a bonding is itself often inferred, and some were measured on another shell, as Ga's and Ge's 3d. Of the shifts in the first two groups, Ga's 6 were 0.39 eV (55%) off, too small. As a test of the frozen core, HSE06's shifts between gas molecules were set against all-electron ΔSCF in PySCF: N 1s was, on average over 5 shifts, 0.07 eV (2%) off; Ga 2p was, on average over 2 shifts, 0.08 eV (5%) too large. In r²SCAN, a cell of twice the area moved six shifts in three clean stacks by up to 0.04 eV (4% of a shift of 1 eV), and a 4 × 4 mesh of k-points by up to 0.01. A shift between two layers includes this model's interface dipole. Its error can only be judged from the band offsets, which have the functional's own error too. In our DFT code's HSE06 its barrier for holes from GaN into amorphous Al₂O₃, at its (0001) face, is 0.65 eV (60%) under the median of 5 laboratories' measurements, which span 1.4 eV. In our DFT code's HSE06 its barrier for holes from GaN into amorphous Al₂O₃, at its (000-1) face, is 0.56 eV (28%) under one laboratory's measurement. Over this study's defects the size checks average 0.02, 0.03 and 0.07 eV at charges 0, ±1 and ±2 (about 9, 3 and 6% of the initial-state changes), though far-reaching forms have none. At ±3 and ±4, where few have one, the correction for the defect's images averages 0.4 eV (25%). No higher charge has one, so those are the least sure. ", "notes": ["With the defect in charge +3, a neighbouring N has moved into the vacant site; N41 lies 1.7 Å from its own site in the clean stack; N41 has moved onto the site of Ga53.", "An unpaired electron splits the lines of the atoms that it lies on, and the values are of the mean.", "No value is given where it wasn't run, as r²SCAN's hole had drawn electrons into an empty level. That is so in HSE06 for N41 in charge +3.", "No value is given where the hole pulls an empty level under the filled ones, and draws electrons into it, which sudden photoemission need not do. That is so in r²SCAN and PBEsol for N41 in charge +3, and in PBEsol for N68 in charge −2."], "conventions": "A shift is positive where the binding energy is higher, and counts from a layer's mean line in the clean stack: N 1s and Ga 2p from that of the GaN. A mean line is that of the layer's regular inner atoms, with their mean initial state and the mean screening of up to three of them. A shift's initial-state part is that of the core's Kohn–Sham level in the ground state, and its final-state part is the rest, which comes from how the hole is screened. Each binding energy is calculated as a difference from the same line in a gas, and put on an absolute scale by the measured N 1s at 405.56 eV in NH₃ (as given in Huang, J. Chem. Theory Comput., 20, 7990, 2024). A shift uses no measured value. The valence edge of GaN is its bulk's, at the layer's middle in the clean stack, in each functional's own bands, and a crystal's includes spin–orbit coupling. Its distance from this cell's last filled level is our DFT code's, with r²SCAN's for PBEsol. A measurement from the Fermi level is higher by that level's height over the edge. An IAO charge is an atom's charge in our DFT code's intrinsic atomic orbitals, in HSE06, without the hole. Atoms keep their numbers in the clean stack. A depth counts from the plane that divides two layers, which an interface's own atoms can lie on either side of. Interface 1 is the Ga face, (0001), of GaN under Al₂O₃. Interface 2 is the N face, (000-1), of GaN under Al₂O₃. Added atoms follow the last. A change is an atom's binding energy with the defect, less its own in the clean stack. Places in Å count from the defect's centre, with z across the layers. In the model of the images the defect is three Gaussian charges of either sign, at that centre and 4 Å above and below it, which add up to its own and are fitted to the far atoms' levels. A size check is what a cell of twice the area, relaxed again, would add to a line's initial-state part, going by the potential at that atom in our DFT code's HSE06. The values don't include it.", "mean_lines_of_the_clean_stack": [{"line": "Ga 2p", "layer": "GaN", "inner_atoms": 45, "of_which_a_hole_counts_in_the_mean": 1, "shift_eV": "the zero", "Ga 2p binding energy from the valence edge of GaN, less that of gaseous GaCl₃ from the vacuum, eV": {"HSE06": -11.11, "r²SCAN": -10.53, "PBEsol": -10.21}, "standard_deviation_of_their_initial_state_shifts_in_PBEsol_eV": 0.05, "slope_of_the_layer's_initial_state_shifts_along_z_in_PBEsol_eV_per_nm": -0.08, "part of the line that is screening by the other layers, in the continuum model, eV": 0.04}, {"line": "N 1s", "layer": "GaN", "inner_atoms": 45, "of_which_a_hole_counts_in_the_mean": 1, "shift_eV": "the zero", "N 1s binding energy from the valence edge of GaN, eV": {"HSE06": 395.28, "r²SCAN": 395.74, "PBEsol": 396.2}, "standard_deviation_of_their_initial_state_shifts_in_PBEsol_eV": 0.04, "slope_of_the_layer's_initial_state_shifts_along_z_in_PBEsol_eV_per_nm": -0.08, "part of the line that is screening by the other layers, in the continuum model, eV": 0.04}], "the_same_atoms_in_the_clean_stack": [{"atom": "N41", "place": "3.6 Å into the GaN from interface 2", "bonds_angstrom": {"Ga56": 1.942, "Ga53": 1.944, "Ga57": 1.951, "Ga26": 1.961}, "iao_charge": -0.85, "N 1s shift, eV": {"HSE06": 0.02, "r²SCAN": 0.02, "PBEsol": 0.02}, "parts_of_PBEsol's_shift_eV": {"initial_state": 0.0, "final_state": 0.02}}, {"atom": "Ga57", "place": "4.2 Å into the GaN from interface 2", "bonds_angstrom": {"N45": 1.937, "N72": 1.942, "N42": 1.944, "N41": 1.951}, "iao_charge": 0.86, "Ga 2p shift, eV": {"HSE06": 0.01, "r²SCAN": 0.01, "PBEsol": 0.01}, "parts_of_PBEsol's_shift_eV": {"initial_state": -0.01, "final_state": 0.02}}, {"atom": "N68", "place": "6.1 Å into the GaN from interface 2", "bonds_angstrom": {"Ga81": 1.944, "Ga82": 1.949, "Ga86": 1.949, "Ga53": 1.954}, "iao_charge": -0.85, "N 1s shift, eV": {"HSE06": 0.0, "r²SCAN": 0.0, "PBEsol": 0.0}, "parts_of_PBEsol's_shift_eV": {"initial_state": 0.0, "final_state": 0.0}}], "with_the_defect": [{"charge": "+3", "net_spin_moment_mu_B": 0, "Fermi levels at which our DFT code's HSE06 has it lowest of the charges that stayed at the defect, in eV over the valence edge of GaN where that layer comes nearest, in a gap of 3.21 eV": [0.03, 0.93], "place": "4.2 Å into the GaN from interface 2", "new_bonds_angstrom": {"N7–Ga52": 2.22, "Ga26–N36": 2.13, "N36–N41": 1.39, "N36–Ga56": 2.05, "N36–Ga57": 2.05, "N41–N68": 1.26}, "broken_bonds_angstrom": {"N7–Al202": 3.57, "Ga21–N36": 3.93, "Ga26–N41": 3.06, "N36–Ga48": 5.04, "N36–Ga52": 3.68, "N41–Ga56": 2.64, "N41–Ga57": 3.03, "N68–Ga82": 2.88}, "atoms_with_a_hole": [{"atom": "N41", "which": "0.7 Å from the defect's centre", "place": "4.4 Å into the GaN from interface 2", "bonds_angstrom": {"N68": 1.262, "N36": 1.386}, "bond_angles_degrees": [120], "iao_charge": 0.1, "size_check_eV": 0.0}, {"atom": "Ga57", "which": "3.2 Å from the defect's centre", "place": "4.3 Å into the GaN from interface 2", "bonds_angstrom": {"N42": 1.909, "N72": 1.914, "N45": 1.928, "N36": 2.05}, "iao_charge": 0.87, "Ga 2p shift, eV": {"HSE06": 1.03, "r²SCAN": 0.99, "PBEsol": 0.95}, "parts_of_PBEsol's_shift_eV": {"initial_state": 1.01, "final_state": -0.06}, "change_eV": {"HSE06": 1.02, "r²SCAN": 0.98, "PBEsol": 0.94}, "parts_of_PBEsol's_change_eV": {"initial_state": 1.02, "final_state": -0.08}, "size_check_eV": 0.06}, {"atom": "N68", "which": "1.6 Å from the defect's centre", "place": "5.7 Å into the GaN from interface 2", "bonds_angstrom": {"N41": 1.262, "Ga86": 2.018, "Ga81": 2.085}, "bond_angles_degrees": [110, 115, 119], "iao_charge": -0.36, "N 1s shift, eV": {"HSE06": 2.78, "r²SCAN": 2.64, "PBEsol": 2.45}, "parts_of_PBEsol's_shift_eV": {"initial_state": 2.67, "final_state": -0.22}, "change_eV": {"HSE06": 2.78, "r²SCAN": 2.64, "PBEsol": 2.45}, "parts_of_PBEsol's_change_eV": {"initial_state": 2.67, "final_state": -0.22}, "size_check_eV": 0.0}], "near_atoms_angstrom": {"N41": [0.62, -0.31, 0.24], "N68": [0.46, -0.19, 1.49], "N36": [1.64, 0.38, -0.4], "N37": [-1.4, 1.36, -0.64], "Ga26": [1.69, 0.42, -2.53], "Ga81": [-0.38, -1.84, 2.45], "Ga22": [-1.34, 1.33, -2.5], "Ga49": [-3.05, 0.8, -0.01], "Ga57": [2.17, 2.29, 0.12], "Ga54": [-0.92, 3.04, -0.02], "N8": [-0.08, -0.01, -3.19], "Ga86": [1.96, 0.57, 2.61], "Ga56": [3.2, -0.84, 0.1], "Ga21": [-0.52, -1.78, -2.86], "Ga52": [1.09, -3.25, -0.17], "Ga82": [-1.53, 1.52, 2.67], "Ga48": [-2.55, -2.38, 0.09]}, "PBEsol's initial-state changes of the near atoms' lines, with no hole, eV": {"N41 1s": 4.42, "N68 1s": 2.67, "N36 1s": 2.48, "N37 1s": -0.45, "Ga26 2p": 1.16, "Ga81 2p": 1.38, "Ga22 2p": 0.38, "Ga49 2p": 0.44, "Ga57 2p": 1.02, "Ga54 2p": 0.37, "N8 1s": 1.13, "Ga86 2p": 1.13, "Ga56 2p": 1.14, "Ga21 2p": 1.64, "Ga52 2p": 1.32, "Ga82 2p": 1.67, "Ga48 2p": 1.85}}, {"charge": "−2", "net_spin_moment_mu_B": 1, "hirshfeld_spins_in_dft's_HSE06": {"N37": 0.74}, "Fermi levels at which our DFT code's HSE06 has it lowest of the charges that stayed at the defect, in eV over the valence edge of GaN where that layer comes nearest, in a gap of 3.21 eV": [1.86, 2.27], "place": "4.2 Å into the GaN from interface 2", "atoms_with_a_hole": [{"atom": "N41", "which": "2.1 Å from the defect's centre", "place": "3.5 Å into the GaN from interface 2", "bonds_angstrom": {"Ga56": 1.849, "Ga57": 1.85, "Ga26": 1.853}, "bond_angles_degrees": [112, 115, 117], "iao_charge": -0.91, "N 1s shift, eV": {"HSE06": -2.22, "r²SCAN": -2.15, "PBEsol": -2.08}, "parts_of_PBEsol's_shift_eV": {"initial_state": -1.83, "final_state": -0.25}, "change_eV": {"HSE06": -2.25, "r²SCAN": -2.17, "PBEsol": -2.1}, "parts_of_PBEsol's_change_eV": {"initial_state": -1.82, "final_state": -0.28}, "size_check_eV": -0.02}, {"atom": "Ga57", "which": "3.1 Å from the defect's centre", "place": "4.2 Å into the GaN from interface 2", "bonds_angstrom": {"N41": 1.85, "N72": 1.958, "N42": 1.959, "N45": 1.976}, "iao_charge": 0.85, "Ga 2p shift, eV": {"HSE06": -1.16, "r²SCAN": -1.13, "PBEsol": -1.09}, "parts_of_PBEsol's_shift_eV": {"initial_state": -1.01, "final_state": -0.08}, "change_eV": {"HSE06": -1.17, "r²SCAN": -1.14, "PBEsol": -1.09}, "parts_of_PBEsol's_change_eV": {"initial_state": -1.0, "final_state": -0.09}, "size_check_eV": -0.01}, {"atom": "N68", "which": "2.2 Å from the defect's centre", "place": "6.3 Å into the GaN from interface 2", "bonds_angstrom": {"Ga82": 1.845, "Ga81": 1.854, "Ga86": 1.854}, "bond_angles_degrees": [115, 116, 116], "iao_charge": -0.91, "N 1s shift, eV": {"HSE06": -2.17, "r²SCAN": -2.11}, "change_eV": {"HSE06": -2.18, "r²SCAN": -2.11}, "size_check_eV": 0.0}], "near_atoms_angstrom": {"N41": [1.93, 0.57, -0.69], "N36": [-0.5, -1.94, -0.72], "N68": [-0.02, 0.04, 2.15], "N37": [-1.5, 1.46, -0.67], "Ga81": [-0.44, -1.72, 2.52], "Ga22": [-1.25, 1.27, -2.55], "Ga56": [3.03, -0.75, -0.01], "Ga52": [0.85, -3.01, -0.04], "Ga86": [1.73, 0.52, 2.55], "Ga57": [2.19, 2.25, 0.04], "Ga26": [1.8, 0.48, -2.54], "Ga48": [-2.17, -2.29, 0.0], "Ga21": [-0.45, -1.81, -2.56], "Ga82": [-1.31, 1.28, 2.59], "Ga49": [-3.12, 0.73, 0.07], "N8": [-0.01, -0.02, -3.21], "Ga54": [-0.86, 3.12, 0.05]}, "PBEsol's initial-state changes of the near atoms' lines, with no hole, eV": {"N41 1s": -1.82, "N36 1s": -1.82, "N68 1s": -1.94, "N37 1s": -0.83, "Ga81 2p": -1.01, "Ga22 2p": -0.79, "Ga56 2p": -0.97, "Ga52 2p": -0.96, "Ga86 2p": -1.02, "Ga57 2p": -1.0, "Ga26 2p": -0.97, "Ga48 2p": -0.98, "Ga21 2p": -0.96, "Ga82 2p": -1.02, "Ga49 2p": -0.79, "N8 1s": -0.72, "Ga54 2p": -0.79}}, {"charge": "−3", "net_spin_moment_mu_B": 0, "Fermi levels at which our DFT code's HSE06 has it lowest of the charges that stayed at the defect, in eV over the valence edge of GaN where that layer comes nearest, in a gap of 3.21 eV": [2.28, 3.21], "place": "4.2 Å into the GaN from interface 2", "atoms_with_a_hole": [{"atom": "N41", "which": "2.2 Å from the defect's centre", "place": "3.5 Å into the GaN from interface 2", "bonds_angstrom": {"Ga56": 1.837, "Ga57": 1.845, "Ga26": 1.847}, "bond_angles_degrees": [113, 116, 117], "iao_charge": -0.91, "N 1s shift, eV": {"HSE06": -2.61, "r²SCAN": -2.53, "PBEsol": -2.44}, "parts_of_PBEsol's_shift_eV": {"initial_state": -2.51, "final_state": 0.07}, "change_eV": {"HSE06": -2.64, "r²SCAN": -2.54, "PBEsol": -2.46}, "parts_of_PBEsol's_change_eV": {"initial_state": -2.51, "final_state": 0.05}, "size_check_eV": 0.01}, {"atom": "Ga57", "which": "3.1 Å from the defect's centre", "place": "4.2 Å into the GaN from interface 2", "bonds_angstrom": {"N41": 1.845, "N42": 1.951, "N72": 1.965, "N45": 1.979}, "iao_charge": 0.86, "Ga 2p shift, eV": {"HSE06": -1.52, "r²SCAN": -1.48, "PBEsol": -1.42}, "parts_of_PBEsol's_shift_eV": {"initial_state": -1.43, "final_state": 0.01}, "change_eV": {"HSE06": -1.53, "r²SCAN": -1.49, "PBEsol": -1.43}, "parts_of_PBEsol's_change_eV": {"initial_state": -1.42, "final_state": -0.01}, "size_check_eV": 0.02}, {"atom": "N68", "which": "2.3 Å from the defect's centre", "place": "6.4 Å into the GaN from interface 2", "bonds_angstrom": {"Ga86": 1.842, "Ga81": 1.842, "Ga82": 1.842}, "bond_angles_degrees": [117, 118, 118], "iao_charge": -0.92, "N 1s shift, eV": {"HSE06": -2.54, "r²SCAN": -2.46, "PBEsol": -2.37}, "parts_of_PBEsol's_shift_eV": {"initial_state": -2.41, "final_state": 0.04}, "change_eV": {"HSE06": -2.54, "r²SCAN": -2.45, "PBEsol": -2.37}, "parts_of_PBEsol's_change_eV": {"initial_state": -2.4, "final_state": 0.03}, "size_check_eV": -0.02}], "near_atoms_angstrom": {"N37": [-1.45, 1.42, -0.63], "N36": [-0.49, -1.97, -0.72], "N41": [1.97, 0.57, -0.69], "N68": [0.0, 0.03, 2.25], "Ga22": [-1.26, 1.28, -2.45], "Ga81": [-0.44, -1.74, 2.53], "Ga57": [2.17, 2.25, 0.04], "Ga26": [1.78, 0.48, -2.53], "Ga48": [-2.16, -2.27, -0.01], "Ga56": [3.05, -0.75, -0.01], "Ga52": [0.86, -3.02, -0.04], "Ga86": [1.75, 0.52, 2.56], "Ga49": [-3.05, 0.78, 0.03], "Ga82": [-1.31, 1.29, 2.56], "Ga21": [-0.44, -1.79, -2.56], "Ga54": [-0.9, 3.06, 0.01], "N8": [-0.01, -0.01, -3.2]}, "PBEsol's initial-state changes of the near atoms' lines, with no hole, eV": {"N37 1s": -2.54, "N36 1s": -2.5, "N41 1s": -2.51, "N68 1s": -2.4, "Ga22 2p": -1.43, "Ga81 2p": -1.33, "Ga57 2p": -1.42, "Ga26 2p": -1.38, "Ga48 2p": -1.42, "Ga56 2p": -1.39, "Ga52 2p": -1.38, "Ga86 2p": -1.34, "Ga49 2p": -1.42, "Ga82 2p": -1.34, "Ga21 2p": -1.37, "Ga54 2p": -1.42, "N8 1s": -1.18}}], "agreement_of_the_functionals_on_the_changes": {"margin": 0.1, "all methods": {"on_each_atom's_sign": {"agree": 8, "disagree": 0}, "on_each_pair's_order": {"agree": 26, "disagree": 0, "too_close_to_tell": 2}}, "r²SCAN against HSE06": {"on_each_atom's_sign": {"agree": 8, "disagree": 0}, "on_each_pair's_order": {"agree": 26, "disagree": 0, "too_close_to_tell": 2}, "mean_difference": 0.0288, "mean_absolute_difference_as_percent_of_the_mean_size": 3.7, "mean_absolute_difference_in_changes_between_atoms_as_percent_of_their_mean_size": 4.2}, "PBEsol against HSE06": {"on_each_atom's_sign": {"agree": 7, "disagree": 0}, "on_each_pair's_order": {"agree": 20, "disagree": 0, "too_close_to_tell": 1}, "mean_difference": 0.0386, "mean_absolute_difference_as_percent_of_the_mean_size": 7.8, "mean_absolute_difference_in_changes_between_atoms_as_percent_of_their_mean_size": 8.6}}, "median minutes for one hole on 32 CPUs, with each functional starting from the last one's orbitals": {"PBEsol": 7.4, "r²SCAN": 7.7, "HSE06": 60.3}, "run_times": ["single points of the ground state in VASP, in PBEsol, then r²SCAN, then HSE06, 4 runs (284 to 285 atoms): 3,684 to 9,807 s each on 32 vCPUs (AMD EPYC, Intel Xeon).", "single points with a core hole in VASP, in PBEsol, then r²SCAN, then HSE06, 13 runs (284 to 285 atoms): 3,132 to 7,179 s each on 32 vCPUs (AMD EPYC, Intel Xeon).", "single points with a core hole in VASP, in PBEsol, then r²SCAN, 2 runs (284 atoms): 733 to 1,207 s each on 32 vCPUs (AMD EPYC)."]}